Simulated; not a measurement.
{"formula": "Hf3Rh2In3", "space_group": "P-62m", "property": "phonon-limited electrical resistivity", "method": {"name": "Harmonic phonons and their coupling to the electrons by linear response in PBEsol, with spin–orbit coupling, and then the Boltzmann equation, whose result our own script scales to the converged plasma energy", "program": "dft", "known_error": "In our tests on 16 heavy metals it gave 0.6 to 1.3 times the measured resistivities, and typically 0.85 times."}, "notes": ["The mesh of phonons stands for a supercell 13 Å wide. The electrons' smearing of 0.4 eV, with which the phonons were calculated, can hide a weak charge-density wave. For the sums over the Fermi surface, the phonons and their coupling were interpolated onto a much denser mesh.", "The resistivity that is given without an axis is the inverse of the conductivity's mean over directions, the mean free path is a mean too, and the plasma energy a root mean square.", "In our tests on 19 superconductors, which were without spin–orbit coupling, λ in PBEsol missed the value inferred from experiment by a factor of 1.4 on average.", "It's in PBEsol since we don't run r²SCAN's linear response with spin–orbit coupling."], "caution": "Some of these results are doubtful; see the notes after them.", "values": {"resistivity_300K_microohm_cm": 31, "resistivity_by_axis_300K_microohm_cm": {"a": 57, "c": 16}, "resistivity_rise_300K_percent_per_K": 0.35, "resistivity_77K_microohm_cm": 5.9, "resistivity_of_8nm_wire_along_best_of_three_axes_300K_microohm_cm": 22, "current_weighted_mean_free_path_300K_nm": 6.8, "drude_lifetime_300K_fs": 13, "electronic_thermal_conductivity_by_wiedemann_franz_300K_W_per_m_K": 24, "plasma_energy_eV": 3.5, "plasma_energy_by_axis_eV": {"a": 2.5, "c": 5.0}, "root_mean_square_fermi_speed_1e6_m_per_s": 0.46, "states_of_both_spins_at_fermi_level_per_eV_per_atom": 0.44, "electron_phonon_coupling_lambda": 0.34, "transport_electron_phonon_coupling": 0.37, "phonon_energy_below_which_half_of_the_transport_coupling_lies_meV": 12, "phonon_energy_below_which_half_of_the_resistivity_at_77K_lies_meV": 11}, "structure": {"cell": {"a": 7.42, "c": 3.287}, "sites": [["Hf", "3f", 0.4227, 0, 0], ["Rh", "2d", "1/3", "2/3", 0.5], ["In", "3g", 0.7675, 0, 0.5]], "relaxed_in": "r²SCAN", "starting_structure": "a calculated one, made by putting other elements into a structure from the Materials Project or the Crystallography Open Database and relaxing it with the learned potential PET-OMat"}, "ground_state": {"method": "r²SCAN", "program": "dft", "energy_above_hull_meV_per_atom": 0, "magnetic_order": "none"}, "notes_on_the_results": {"notes": ["The values aren't for the structure given, but for the one to which it relaxes again in PBEsol without spin–orbit coupling, where its volume is 2.1% smaller.", "In μΩ cm, the resistivity is 1207 times the transport coupling, λ_tr, over the square of the plasma energy in eV, times 0.98 for how fully 300 K excites the phonons, and times 0.89 for the rest: the current favours the states that scatter least, and the bands change within kT of the Fermi level. The rise with temperature and the value at 77 K are by Ziman's formula, which at 77 K lay 10 to 80% above the full Boltzmann equation in our tests.", "The wire is a square one along c, the best of three directions at right angles, whose walls scatter every electron diffusely. Wires in other directions may differ: in our two tests on cubic metals, they gave up to 7% more in NiAl, and about twice as much in ReO₃.", "The mean free path isn't scaled to the converged plasma energy, and its convergence with the mesh for the Fermi surface wasn't checked. With an eighth of the points on the mesh for the Fermi surface, the resistivity comes out 2% higher, and changes by up to 4% along single directions, and the wire's differs by 3%. The full mesh's density of states is within 3% of the converged one. The phonons' own mesh wasn't refined."]}, "run_times": {"this_property": ["PBEsol single point, 2 runs (8 atoms): 9 s (63 k-points) and 27 s (735 k-points) on 4 vCPUs (Intel Xeon).", "PBEsol relaxation (8 atoms, 275 k-points, 5 steps): 28 s on 4 vCPUs (Intel Xeon).", "PBEsol+SOC DFPT electron–phonon coupling with its ground state, Boltzmann resistivity and Eliashberg equations (8 atoms, 432 k-points, 16-point q-mesh, 5,488-point fine k- and q-mesh): 55 min on 60 vCPUs (Intel Xeon).", "Together these used 55 vCPU-hours."]}}